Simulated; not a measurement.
{"formula": "TlTiSbO6", "space_group": "P312", "property": "electric field gradients and quadrupole couplings", "method": {"name": "r²SCAN", "program": "dft", "known_error": "In our tests on 74 crystals, 83 quadrupole couplings of various elements lay typically 10% from the measured ones, and within 25% four times in five, though small ones can be far off."}, "notes": ["The gradients are for atoms at rest. Vzz is the tensor's principal value of largest size. A coupling is the size of eQVzz/h, for the isotope's tabulated quadrupole moment Q (Stone, IAEA, INDC(NDS)-0833, 2021).", "Spin–orbit coupling is left out, which can move the gradients at and beside Tl and Sb. In our tests it moved some heavy elements' by next to nothing, and Bi's in Bi₂Se₃ by over half.", "We haven't compared a gradient at Tl with measurement, so the known error doesn't cover it.", "The remaining notes are on the crystal's structure and ground state.", "The gap in r²SCAN is typically 20 to 30% too narrow, by our tests."], "caution": "Some of these results are doubtful; see the notes after them.", "structure": {"cell": {"a": 5.209, "c": 4.699}, "sites": [["Tl", "1a", 0, 0, 0], ["Ti", "1d", "1/3", "2/3", 0.5], ["Sb", "1f", "2/3", "1/3", 0.5], ["O", "6l", 0.0026, 0.3645, 0.2746]], "relaxed_in": "r²SCAN", "starting_structure": "a calculated one, made by putting other elements into a structure from the Materials Project or the Crystallography Open Database and relaxing it with the learned potential PET-OMat"}, "values": {"sites": {"Tl": {"Vzz_1e21_V_per_m2": -0.33, "asymmetry": 0.0}, "Ti": {"Vzz_1e21_V_per_m2": 2.3, "asymmetry": 0.0, "isotope": "49Ti", "quadrupole_coupling_size_MHz": 13.8, "highest_NQR_line_MHz": 2.95}, "Sb": {"Vzz_1e21_V_per_m2": 3.59, "asymmetry": 0.0, "Vzz_axis": "along c", "isotope": "121Sb", "quadrupole_coupling_size_MHz": 47.1, "highest_NQR_line_MHz": 14.1}, "O": {"Vzz_1e21_V_per_m2": -7.77, "asymmetry": 0.94, "isotope": "17O", "quadrupole_coupling_size_MHz": 4.81, "highest_NQR_line_MHz": 1.28}}}, "ground_state": {"method": "r²SCAN", "program": "dft", "energy_above_hull_meV_per_atom": 31, "magnetic_order": "none"}, "notes_on_the_results": {"notes": ["By Löwdin's projections, Sb's p orbital along the axis of Vzz holds 0.57 electrons, and the two across it 0.59 each on average. These counts move charge from anions to cations, so they compare only between sites with like neighbours, and to about 0.03 electron. In our tests an imbalance of under 0.2 electron followed the gradient poorly.", "Where the asymmetry is near 1, Vzz's sign and axis say little."]}, "run_times": {"this_property": ["r²SCAN single point with electric field gradients (9 atoms, 392 k-points): 32 s on 4 vCPUs (Intel Xeon).", "r²SCAN single point (9 atoms, 392 k-points): 30 s on 4 vCPUs (Intel Xeon).", "Together these used 4.1 vCPU-minutes."]}}